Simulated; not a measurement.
{"formula": "Ag2IrCl8", "space_group": "C2/m", "property": "magnetic ordering temperature, exchange couplings and magnons", "method": {"name": "r²SCAN+rVV10 fit to collinear orders' energies, with a classical Monte Carlo", "program": "The DFT code and UppASD 6.0.2", "known_error": "On insulators in our tests, it came within a quarter of the measured ordering temperature for 8 of 17, and was mostly too high."}, "notes": ["These values belong to the calculated collinear order, which may well not be the real one, and another order would have others.", "The couplings are from the energies of collinear orders, with the relaxed crystal held. 10 runs were made, in cells of up to 22 atoms. The k-meshes have 36 to 48 points.", "The Curie–Weiss temperature is much rougher than an ordering temperature, and can have the wrong sign where couplings compete.", "With the same couplings, quantum spins S would have mean-field and Curie–Weiss temperatures (S + 1)/S times as large as these classical ones.", "The values leave out spin–orbit coupling.", "The remaining notes are on the crystal's structure and ground state.", "The ground state's two gaps alone don't show whether spin–orbit coupling has inverted the bands.", "Without a U, the gap in r²SCAN+rVV10 of a compound with moments on an open d shell can be several times too narrow.", "The magnetic orders were compared without spin–orbit coupling, which is strong on Ir, and can change which is lowest.", "r²SCAN+rVV10 can choose the wrong magnetic order, or give one to a crystal that really has none."], "caution": "Some of these results are doubtful; see the notes after them.", "structure": {"cell": {"a": 10.374, "b": 9.064, "c": 6.66, "beta": 113.41}, "sites": [["Ag", "4i", 0.1536, 0, 0.5791], ["Ir", "2a", 0, 0, 0], ["Cl", "4i", 0.2268, 0, 0.2688], ["Cl", "4i", 0.3963, 0, 0.8693], ["Cl", "8j", 0.0646, 0.178, 0.8048]], "relaxed_in": "r²SCAN+rVV10", "starting_structure": "a calculated one from the Alexandria database"}, "values": {"curie_temperature_K": null}, "ground_state": {"method": "r²SCAN+rVV10", "program": "dft", "energy_above_hull_meV_per_atom": 87, "magnetic_order": "ferromagnetic", "kind_of_order_is_decided_in_this_method": false}, "notes_on_the_results": {"notes": ["The fit is too poor for any of the figures below to be given as a value. Such a misfit comes from couplings of more than two spins, from orbitals that are filled differently in different orders, or from longer couplings than could be fitted.", "They are fitted to E = −Σ J e·e over pairs of unit vectors, so a positive J favours parallel spins. There are 4 couplings, out to 9.1 Å, which take in those of longer bonds. Of the couplings, 2 are too small to tell from none, and taken as none. The fit misses the energies by 0.10 meV per spin, where those energies span 1.2 meV per spin. The spins are Ir 1.0 μB, by the orders' net moments.", "The chief couplings in meV, each with the first atom's number of such neighbours: Ir–Ir +0.47 (2 at 6.66 Å), +0.06 (4 at 8.02 Å).", "All of one atom's couplings add up to: Ir +1.20 meV.", "In the model this order is stable against every small turn, so no spiral, canting or other order lies lower.", "In a classical Monte Carlo (UppASD) it orders at 2.5 K, against 4.6 K in mean field. The Curie–Weiss temperature is +4.6 K for these classical spins.", "Magnons, by UppASD's linear spin-wave theory without anisotropy: their band is 4.8 meV wide, and the stiffness D of ħω = Dq² is 11 meV Å², the geometric mean of three principal values that run from 5.1 to 48. That is an exchange stiffness A of 0.02 pJ/m.", "The remaining notes are on the crystal's structure and ground state.", "The magnetic order is undecided, since the lowest states are too close to rank with confidence."]}, "run_times": {"this_property": ["r²SCAN+rVV10 single point, 10 runs (22 atoms, spin-polarised): from 9 s to 39 s (both of those: 48 k-points) on 16 vCPUs, summing to 4.0 min.", "UppASD, classical Heisenberg Monte Carlo temperature scan with the model's ground state and spin waves (1 spin and 3 couplings per cell, supercells of some thousands of spins): 40 s on 16 vCPUs (AMD EPYC).", "Together these used 75 vCPU-minutes."]}}